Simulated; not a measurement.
{"material": "amorphous Ta₀.₈Hf₀.₂O₂.₄ on GaN", "family": "amorphous insulators on GaN and silicon carbide", "design": {"channel": "GaN", "host": "Ta", "guest": "Hf", "share": 0.2, "nitrogen": 0}, "what": "one cell of amorphous Ta₀.₈Hf₀.₂O₂.₄", "formula": "Hf6Ta24O72", "method": "Quenched from the melt with the learned potential PET-MAD, which also gave the vibrations, and relaxed with its cell in r²SCAN (our DFT code). The gap with vibrations is from one snapshot, so its difference from the gap at rest is noisy. A gap is at Γ. It passes over one filled level for every 20 anions, and up to as many empty ones that are spread over fewer than ten atoms. The optical permittivity is from r²SCAN in VASP.", "check_against_measurements": {"summary": "Barriers for holes were compared with 18 photoemission values from three groups, mostly of simple oxides on GaN. A change of insulator within one group's values was 0.63 eV off, against 1.03 eV for predicting no change, but among the metal oxides alone it was hardly better than predicting no change. Barriers for electrons failed the same check (1.6 eV off, no better than no change), and oxynitrides, the interface's own dipole and the other properties are unchecked.", "properties": {"barrier for holes": {"bar": "missed, with an error in a change of 0.63 eV, where 0.5 was allowed and predicting no change gives 1.03", "least_change_taken_as_resolved": "0.65 eV"}}, "failed": {"barrier for electrons": "an error in a change of 1.63 eV, against a bar of 0.50 and 1.60 for predicting no change"}}, "known_limit": "Against 12 measured cases on GaN and SiC, ten of this method's conduction edges were within about 0.8 eV, as often high as low. MgO's was about 3 eV too low, and that of an oxide of Al and Ti 1.5 eV too high. So a change in the barrier for electrons between insulators was no better than predicting none.", "caveats": ["By our own rule, a cell is partly crystallised if its cations' strongest Bragg peak is over half a perfect crystal's. Glassy ones have 0.15 to 0.4 of it, and some lie between.", "The hybrid's gaps of these glasses can miss those of real films by about 2 eV either way. Silica's is 9.9 eV against a measured 8.9 (Afanas'ev and Stesmans, 2000), and MgO's barriers on GaN are 2.3 eV for holes and 0.1 for electrons, against a measured 1.2 and 2.8 (Supardan and colleagues, 2019)."], "quench_ps": 13.8, "partly_crystallised": false, "density_g_cm3": 7.674, "optical_permittivity_zz": 4.029, "gap_ev": {"r2scan": 3.927, "hse06": 4.991, "dielectric_dependent_pbe0": 5.743, "dielectric_dependent_pbe0_with_vibrations": 5.559}, "cations": {"Hf": {"anions_around": 6.333, "median_bond_angstrom": 2.099}, "Ta": {"anions_around": 5.958, "median_bond_angstrom": 1.972}}, "largest_force_left_ev_angstrom": 0.046, "structure_from_learned_potential": {"lattice_angstrom": [[11.252, 0.0, 0.0], [0.0, 11.252, 0.0], [0.0, 0.0, 11.252]], "sites_fractional": [["Hf", 0.7778, 0.0292, 0.4016], ["Ta", 0.2409, 0.6068, 0.9444], ["O", 0.5145, 0.1809, 0.5102], ["O", 0.6987, 0.7244, 0.6421], ["Ta", 0.9292, 0.1287, 0.6067], ["O", 0.2739, 0.9375, 0.7328], ["O", 0.5706, 0.3901, 0.9785], ["Ta", 0.9334, 0.2359, 0.0424], ["O", 0.8915, 0.9441, 0.5375], ["O", 0.9916, 0.6997, 0.4784], ["Hf", 0.5999, 0.1267, 0.6806], ["O", 0.1492, 0.4908, 0.5477], ["O", 0.953, 0.2425, 0.2149], ["O", 0.0726, 0.8341, 0.7004], ["Ta", 0.0968, 0.9915, 0.7854], ["Ta", 0.4094, 0.111, 0.1093], ["O", 0.6449, 0.5012, 0.7346], ["O", 0.734, 0.8997, 0.0366], ["O", 0.552, 0.093, 0.0255], ["O", 0.6279, 0.2864, 0.7619], ["Ta", 0.0243, 0.2793, 0.3621], ["O", 0.6845, 0.0512, 0.8248], ["O", 0.6535, 0.8935, 0.4311], ["O", 0.6412, 0.3946, 0.5044], ["O", 0.8852, 0.0726, 0.0041], ["O", 0.0806, 0.2013, 0.9779], ["O", 0.7631, 0.7586, 0.2738], ["O", 0.2507, 0.7332, 0.0518], ["Hf", 0.4895, 0.4382, 0.8196], ["O", 0.1571, 0.6425, 0.3217], ["Ta", 0.5625, 0.3016, 0.3926], ["Ta", 0.3176, 0.4443, 0.5295], ["O", 0.0797, 0.9373, 0.3941], ["Ta", 0.2848, 0.1244, 0.6345], ["Ta", 0.1818, 0.8893, 0.0939], ["O", 0.0618, 0.6187, 0.9547], ["O", 0.1066, 0.3781, 0.7895], ["O", 0.2519, 0.8646, 0.2646], ["O", 0.8437, 0.9742, 0.2495], ["Ta", 0.2068, 0.029, 0.3322], ["Ta", 0.717, 0.0577, 0.984], ["O", 0.8778, 0.2757, 0.6894], ["O", 0.1878, 0.1411, 0.7839], ["O", 0.1632, 0.1864, 0.3655], ["Ta", 0.7729, 0.3835, 0.7818], ["O", 0.7369, 0.2053, 0.0968], ["O", 0.417, 0.6931, 0.2539], ["O", 0.9435, 0.0509, 0.7642], ["O", 0.944, 0.5694, 0.2234], ["O", 0.2788, 0.2777, 0.5788], ["Ta", 0.2083, 0.3031, 0.9068], ["O", 0.5473, 0.9641, 0.6043], ["Ta", 0.9245, 0.5486, 0.0128], ["Ta", 0.5728, 0.7995, 0.5715], ["O", 0.3757, 0.0812, 0.2798], ["O", 0.016, 0.8352, 0.1302], ["Ta", 0.2737, 0.7834, 0.6781], ["O", 0.1217, 0.9271, 0.937], ["O", 0.4223, 0.124, 0.718], ["Ta", 0.2977, 0.7213, 0.3622], ["O", 0.8066, 0.5676, 0.4027], ["O", 0.3452, 0.6006, 0.4697], ["O", 0.3119, 0.2165, 0.0368], ["O", 0.9109, 0.1503, 0.4269], ["O", 0.2149, 0.7931, 0.5207], ["O", 0.8568, 0.4895, 0.6531], ["O", 0.1454, 0.0391, 0.1772], ["Hf", 0.7116, 0.5552, 0.5607], ["O", 0.2206, 0.4462, 0.9953], ["Ta", 0.6395, 0.3389, 0.1174], ["O", 0.8264, 0.2891, 0.9124], ["O", 0.4419, 0.8319, 0.4299], ["O", 0.5128, 0.262, 0.203], ["O", 0.4358, 0.7505, 0.6653], ["O", 0.6102, 0.6342, 0.1928], ["O", 0.754, 0.1127, 0.5821], ["O", 0.8388, 0.5139, 0.8779], ["O", 0.2229, 0.6678, 0.7848], ["O", 0.5423, 0.9187, 0.2402], ["O", 0.4137, 0.3757, 0.4032], ["Ta", 0.0168, 0.554, 0.3715], ["Hf", 0.019, 0.4033, 0.637], ["Hf", 0.4954, 0.015, 0.4097], ["O", 0.9482, 0.4107, 0.4515], ["O", 0.9887, 0.4003, 0.0442], ["O", 0.657, 0.4142, 0.2792], ["O", 0.1102, 0.4172, 0.3125], ["O", 0.0497, 0.2474, 0.5591], ["O", 0.8258, 0.6766, 0.0796], ["O", 0.3166, 0.0316, 0.4882], ["Ta", 0.7574, 0.5724, 0.2374], ["Ta", 0.849, 0.8409, 0.1486], ["O", 0.3324, 0.9715, 0.0584], ["O", 0.7741, 0.4569, 0.107], ["Ta", 0.0316, 0.8522, 0.5313], ["O", 0.3539, 0.3226, 0.8315], ["Ta", 0.5694, 0.7677, 0.2986], ["O", 0.5938, 0.6673, 0.4523], ["O", 0.6414, 0.1307, 0.3489], ["O", 0.4003, 0.5686, 0.9017], ["O", 0.0999, 0.0355, 0.6034], ["O", 0.4106, 0.4722, 0.6569]]}, "structure_after_r2scan": {"lattice_angstrom": [[11.157, -0.099, -0.319], [-0.099, 11.261, -0.096], [-0.319, -0.096, 11.319]], "sites_fractional": [["Hf", 0.7757, 0.0254, 0.3971], ["Ta", 0.2449, 0.6049, 0.9443], ["O", 0.5166, 0.1852, 0.5067], ["O", 0.7009, 0.7288, 0.6456], ["Ta", 0.9284, 0.1312, 0.6078], ["O", 0.2798, 0.9332, 0.748], ["O", 0.5676, 0.3866, 0.976], ["Ta", 0.9396, 0.2341, 0.0365], ["O", 0.8936, 0.9471, 0.5338], ["O", 0.9915, 0.7009, 0.4822], ["Hf", 0.6006, 0.1315, 0.6765], ["O", 0.1484, 0.496, 0.5501], ["O", 0.956, 0.2387, 0.2118], ["O", 0.0756, 0.8367, 0.6981], ["Ta", 0.1067, 0.992, 0.7875], ["Ta", 0.413, 0.1068, 0.1123], ["O", 0.6488, 0.5055, 0.7312], ["O", 0.7292, 0.8923, 0.0291], ["O", 0.5511, 0.0797, 0.0308], ["O", 0.6305, 0.2916, 0.7577], ["Ta", 0.0206, 0.2771, 0.363], ["O", 0.6791, 0.0539, 0.8242], ["O", 0.653, 0.8912, 0.4315], ["O", 0.6418, 0.4003, 0.5016], ["O", 0.8846, 0.0698, 0.0049], ["O", 0.084, 0.2059, 0.9715], ["O", 0.7605, 0.759, 0.2742], ["O", 0.2541, 0.7336, 0.051], ["Hf", 0.4931, 0.4468, 0.8174], ["O", 0.1485, 0.6454, 0.3262], ["Ta", 0.5586, 0.3032, 0.3891], ["Ta", 0.3143, 0.4457, 0.5224], ["O", 0.0772, 0.9373, 0.3904], ["Ta", 0.2795, 0.1284, 0.6274], ["Ta", 0.1779, 0.8841, 0.0938], ["O", 0.0643, 0.614, 0.9637], ["O", 0.1134, 0.3817, 0.7902], ["O", 0.2469, 0.864, 0.2649], ["O", 0.8362, 0.9747, 0.2447], ["Ta", 0.2029, 0.0297, 0.3285], ["Ta", 0.7143, 0.0529, 0.9833], ["O", 0.88, 0.2804, 0.6863], ["O", 0.197, 0.1436, 0.784], ["O", 0.1587, 0.1836, 0.3708], ["Ta", 0.7783, 0.3878, 0.7788], ["O", 0.7372, 0.2063, 0.0877], ["O", 0.4077, 0.6889, 0.256], ["O", 0.9527, 0.0545, 0.76], ["O", 0.9405, 0.566, 0.229], ["O", 0.2825, 0.2803, 0.5726], ["Ta", 0.2185, 0.3022, 0.9043], ["O", 0.5504, 0.9671, 0.5987], ["Ta", 0.9285, 0.5496, 0.0258], ["Ta", 0.5716, 0.8009, 0.5725], ["O", 0.3727, 0.0826, 0.2803], ["O", 0.0108, 0.8318, 0.1277], ["Ta", 0.2743, 0.7822, 0.6846], ["O", 0.116, 0.9249, 0.9368], ["O", 0.4238, 0.1227, 0.7096], ["Ta", 0.2951, 0.7229, 0.3643], ["O", 0.808, 0.5701, 0.4049], ["O", 0.3458, 0.6006, 0.467], ["O", 0.3202, 0.2107, 0.0296], ["O", 0.9073, 0.152, 0.4273], ["O", 0.2174, 0.7951, 0.5243], ["O", 0.8616, 0.4949, 0.6563], ["O", 0.1398, 0.0376, 0.1725], ["Hf", 0.7146, 0.5606, 0.5618], ["O", 0.231, 0.4449, 0.9977], ["Ta", 0.6393, 0.336, 0.1151], ["O", 0.8351, 0.2878, 0.9063], ["O", 0.4401, 0.8316, 0.4301], ["O", 0.5133, 0.2572, 0.2008], ["O", 0.4373, 0.7536, 0.6654], ["O", 0.6011, 0.6304, 0.1938], ["O", 0.754, 0.1125, 0.5814], ["O", 0.8391, 0.5128, 0.8871], ["O", 0.2198, 0.6651, 0.7863], ["O", 0.5327, 0.9145, 0.2401], ["O", 0.4105, 0.3758, 0.3987], ["Ta", 0.0128, 0.5535, 0.3811], ["Hf", 0.0216, 0.4055, 0.6379], ["Hf", 0.4938, 0.0156, 0.411], ["O", 0.9428, 0.4057, 0.4525], ["O", 0.9895, 0.4016, 0.0558], ["O", 0.6567, 0.4127, 0.2779], ["O", 0.1115, 0.4169, 0.3282], ["O", 0.0547, 0.2465, 0.5681], ["O", 0.8176, 0.672, 0.0848], ["O", 0.3168, 0.0327, 0.4862], ["Ta", 0.7518, 0.5717, 0.2385], ["Ta", 0.8431, 0.8381, 0.1472], ["O", 0.3268, 0.9682, 0.0629], ["O", 0.7706, 0.4546, 0.1098], ["Ta", 0.0351, 0.8573, 0.5286], ["O", 0.3599, 0.3276, 0.8282], ["Ta", 0.5655, 0.766, 0.2984], ["O", 0.5933, 0.669, 0.4524], ["O", 0.6368, 0.1264, 0.3495], ["O", 0.4048, 0.5729, 0.902], ["O", 0.1085, 0.0327, 0.603], ["O", 0.4091, 0.4756, 0.6536]]}, "run_times": ["r²SCAN and HSE06 on the channel's crystal in our DFT code (4 atoms): 11 s on 16 vCPUs (Intel Xeon).", "melt, quench and vibrations of the glass with PET-MAD, 6 runs (102 atoms): 1,448 to 2,273 s each on 4 vCPUs (AMD EPYC).", "r²SCAN relaxation of the glass in our DFT code, 6 runs (102 atoms): 154 to 651 s each on 16 vCPUs (AMD EPYC, Intel Xeon).", "levels of the glass in our DFT code, once with HSE06 and twice with dielectric-dependent PBE0, 6 runs (102 atoms): 283 to 591 s each on 16 vCPUs (AMD EPYC, Intel Xeon).", "melt and quench of the insulator on the channel with PET-MAD, 10 runs (279 atoms): 979 to 2,187 s each on 16 vCPUs (AMD EPYC, Intel Xeon).", "r²SCAN relaxation of the stack in our DFT code, 10 runs (369 atoms): 374 to 699 s each on 16 vCPUs (AMD EPYC)."]}